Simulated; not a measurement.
{"fragment": "CH3C(CH)CH3", "formula": "C4H7", "face": "Ru(0001)", "about": "Part of a network of reactions for the thermal atomic layer deposition of Ru on itself. The slab was cut from the crystal at rev-vdW-DF2's lattice (a = 2.711, c = 4.276 Å), and is 6.4 Å thick, with its lowest 50% of atoms held. In rev-vdW-DF2's tests of this slab with Cl, CO and an adatom, a finer k-mesh than the energies' moved an energy of adsorption by up to 0.01 eV (0.5%), a wider cell (where the site was the same) by 0.01 eV (0.6%), and more held layers by 0.07 eV (3.3%), where the percentages are of those energies' mean size.", "method": "Plane-wave PAW DFT. rev-vdW-DF2 made the structures and vibrations, from starts that learned potentials proposed, and r²SCAN+rVV10, optB88-vdW and RPBE are single points on those structures. optB88-vdW is close kin to rev-vdW-DF2, so their agreement shows little, and RPBE has no dispersion, so it binds large fragments too weakly. A star marks what is adsorbed. Each fragment is alone in its cell on a clean face, where a film that grows is crowded and rough. Energies are electronic, with no zero-point energy unless they say so. The slab is Ru64, with its lowest 32 atoms held, in a cell of 1.02 nm² by 22.5 Å, with a dipole correction. Its k-mesh is 2×2 shifted for structures and 3×3 shifted for energies, which are extrapolated from a Gaussian smearing of 0.2 eV. Each energy had a search for lower electronic states. rev-vdW-DF2's also tested for a magnet, and the other methods have spin only where it found one. Free molecules and solids were relaxed in rev-vdW-DF2 too, in cells and meshes of their own, and each method has one cutoff for them and the slab. Atoms count as bonded within 1.22 times the sum of their covalent radii plus 0.1 Å, and hollows of different stacking aren't told apart. Wavenumbers are with the slab held still, so by the reduced mass the stretch of a bond to one of its atoms is too low, by up to about half where that atom is much the lighter.", "search": "The learned potential PET-MAD relaxed 56 starts, which were made by docking it at random sites. It then tried 32 changes to the lowest. Another learned potential relaxed 96 more starts. DFT relaxed 2 of the proposed structures.", "known_errors": ["Against 9 binding energies of H, O and small molecules on Ru, Rh and Ir, derived from measurements, the mean absolute error was 0.33 eV (29% of the mean size) in rev-vdW-DF2, 0.49 (43%) in r²SCAN+rVV10, 0.33 (29%) in optB88-vdW and 0.29 (25%) in RPBE. In rev-vdW-DF2, all of them were too strong. RPBE's error is mostly that of NH₃ and two alkanes, which it binds too weakly or not at all. In rev-vdW-DF2, 7 differences between them of over 0.2 eV (0.61 on average) were 25% off, and 100% had the right sign. So rev-vdW-DF2 missed our pass mark (0.2 eV and 25%, with differences under 50% off and 85% right in sign). Trends between faces are barely tested. No measured case had a halogen, a precursor or a large ligand, or was on Mo or a compound.", "A random 75 early fragments were searched again, about three times as hard and from another seed. In rev-vdW-DF2 that found a state over 0.1 eV lower (3% of a mean formation energy) in 6 of them, by at most 0.8 eV. The larger ones among them had had about 50 to 65 starts on PET-MAD, where later ones have 112."], "formation_energy_eV": {"reaction": "4 CH4(g) → CH3C(CH)CH3* + 4.5 H2(g)", "rev-vdW-DF2": 2.07, "r²SCAN+rVV10": 2.23, "optB88-vdW": 2.17, "RPBE": 3.68, "range": "1.61 eV, 63% of their mean size (0.16 eV without RPBE)", "signs": "agree"}, "in_rev-vdW-DF2": {"bonded": "C to 3 Ru; H to 1 Ru; C to 1 Ru", "bonds_to_the_slab_Å": {"C1–Ru(s)": [2.05, 2.14, 2.19], "H2–Ru(s)": [1.86], "C3–Ru(s)": [2.26]}, "own_bonds_Å": {"C1–H2": 1.2, "C1–C3": 1.44, "C3–C4": 1.51, "C3–C8": 1.51}, "bader_charge_e": -0.42, "bader_charges_e": {"C1": -0.43, "C3": -0.06, "C4": 0.02, "C8": 0.02}, "work_function_eV": {"clean": 5.3, "with_it": 4.62}, "d_band_centre_of_the_bonded_atoms_when_clean_eV": -1.46, "largest_move_of_a_slab_atom_Å": 0.09, "wavenumbers_cm-1": "84 116 147 217 225 263 282 358 412 466 564 704 807 909 951 997 1024 1138 1281 1307 1332 1351 1369 1409 1421 1435 2043 2738 2895 2898 2962 2992 2993", "poses_and_their_eV_above_it_on_the_structures_mesh": [["C to 3 Ru; H to 1 Ru; C to 1 Ru", 0.0], ["C to 3 Ru; H to 1 Ru; C to 1 Ru", 0.08]], "structure_Å": "C1 0.00 0.00 1.45; H2 -0.06 1.14 1.81; C3 0.96 -0.71 2.26; C4 1.90 0.07 3.15; H5 2.11 1.08 2.74; H6 2.86 -0.46 3.26; H7 1.47 0.19 4.16; C8 0.63 -2.08 2.81; H9 1.53 -2.68 2.95; H10 -0.09 -2.64 2.17; H11 0.12 -1.98 3.78; Ru(s) -1.33 -0.72 0.07; Ru(s) 1.46 -0.72 0.06; Ru(s) 0.08 1.67 0.03"}, "run_times": ["a search for a fragment's poses with the learned potential PET-MAD (75 atoms): 184 s on 16 vCPUs (AMD EPYC).", "relaxations with a learned potential, and not DFT (75 atoms): 13 s on one shared H100.", "rev-vdW-DF2 relaxation of a slab, 3 runs (64 to 75 atoms): 29 to 226 s each on 16 vCPUs (AMD EPYC, Intel Xeon).", "rev-vdW-DF2 single point on a slab, with a search for lower electronic states, 3 runs (64 to 75 atoms): 16 to 310 s each on 16 vCPUs (AMD EPYC).", "r²SCAN+rVV10 single point on a slab, with a search for lower electronic states, 2 runs (64 to 75 atoms): 122 to 130 s each on 16 vCPUs (AMD EPYC).", "optB88-vdW single point on a slab, with a search for lower electronic states, 2 runs (64 to 75 atoms): 32 to 42 s each on 16 vCPUs (AMD EPYC).", "RPBE single point on a slab, with a search for lower electronic states, 2 runs (64 to 75 atoms): 24 to 34 s each on 16 vCPUs (AMD EPYC).", "rev-vdW-DF2 force constants of an adsorbate by finite differences in the DFT code, 2 runs (75 atoms): 343 to 450 s each on 16 vCPUs (AMD EPYC)."]}